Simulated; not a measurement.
{"formula": "CaFeO2I", "space_group": "C2/m", "property": "altermagnetism and spin splitting", "method": {"name": "r²SCAN+U (U = 2.5 eV on Fe)", "program": "dft", "known_error": "Its classing of a given order agreed with a second analysis for all 137 antiferromagnets in our tests, so it is as sure as the calculated order and structure."}, "notes": ["These values belong to the calculated collinear order, which may well not be the real one, and another order would have others.", "The values leave out spin–orbit coupling.", "The remaining notes are on the crystal's structure and ground state.", "In our tests on oxides, the gap in r²SCAN with a U missed measured ones by 0.5 eV on average, and was about as often too wide as too narrow.", "r²SCAN+U can choose the wrong magnetic order, or give one to a crystal that really has none."], "caution": "The crystal's structure or ground state is in some doubt; see the notes after the results.", "values": {"is_altermagnet": false, "largest_spin_moment_within_a_sphere_μB": 3.81}, "structure": {"cell": {"a": 9.971, "b": 3.955, "c": 10.973, "beta": 100.94}, "sites": [["Ca", "4i", 0.0919, 0, 0.2239], ["Fe", "4i", 0.3618, 0, 0.0001], ["O", "4i", 0.1769, 0, 0.036], ["O", "4i", 0.4802, 0, 0.8731], ["I", "4i", 0.1712, 0, 0.6522]], "relaxed_in": "r²SCAN+U (U = 2.5 eV on Fe)", "starting_structure": "a calculated one from the Open Quantum Materials Database"}, "ground_state": {"method": "r²SCAN+U", "program": "dft", "energy_above_hull_meV_per_atom": 28, "magnetic_order": "antiferromagnetic"}, "notes_on_the_results": {"notes": ["In the calculated order, spins are opposed in all of the Fe–Fe pairs at 2.76 Å and in half at 2.98 Å. The real crystal's pattern can be another.", "It isn't an altermagnet, since a translation takes one spin's atoms to the other's, which makes the two spins' bands the same at every k-point. None of the orders that were searched is one.", "The remaining notes are on the crystal's structure and ground state.", "The crystal's relaxation moved far from the starting structure."]}}